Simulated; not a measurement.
{"formula": "Hf2ZrRu5B2", "space_group": "P4/mbm", "property": "Bader charges", "method": {"name": "r²SCAN, with Bader's analysis of the density", "program": "our DFT code", "known_error": "In our tests on over 100 crystals, our DFT code's and VASP's mean charges of an element differed by 0.01 e in the median, and by about 0.3 e at most, in perchlorates, where our DFT code's match a calculation with all the electrons."}, "notes": ["Sites are numbered by element in the order of the structure's list, and are given only where an element's atoms differ by 0.05 e or more.", "A Bader charge is not an oxidation state: in a salt it's usually smaller, and in an alloy it also counts how the atoms share the space.", "Our own script averages the atoms' charges, and gives any maximum of the density on a bond between two like atoms of a non-metal or metalloid to those atoms.", "Electrons between the atoms, as in an electride, count as an atom's unless the density has a maximum there.", "The values leave out spin–orbit coupling."], "values": {"mean_charges_e": {"Hf": 1.72, "Zr": 1.48, "Ru": -0.86, "B": -0.31}, "charges_of_unlike_sites_e": {"Ru1": -0.57, "Ru2": -0.93}, "mean_basin_volumes_Å3": {"Hf": 12.7, "Zr": 12.2, "Ru": 17.3, "B": 7.8}}, "structure": {"cell": {"a": 9.465, "c": 3.116}, "sites": [["Hf", "4g", 0.1752, 0.6752, 0], ["Zr", "2a", 0, 0, 0], ["Ru", "2c", 0, 0.5, 0.5], ["Ru", "8j", 0.0726, 0.2209, 0.5], ["B", "4g", 0.3784, 0.8784, 0]], "relaxed_in": "r²SCAN", "starting_structure": "a calculated one from the Alexandria database"}, "ground_state": {"method": "r²SCAN", "program": "our DFT code", "energy_above_hull_meV_per_atom": 24, "magnetic_order": "none"}, "run_times": {"this_property": ["Our DFT code, r²SCAN single point with Bader charges (20 atoms, 324 k-points): 33 s on 16 vCPUs (Intel Xeon)."]}}